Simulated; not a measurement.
{"formula": "CdTe", "space_group": "F-43m", "property": "relaxed structure and ground state", "method": {"name": "PBE0", "program": "dft", "in_general": "The crystal is relaxed with density functional theory in a plane-wave PAW code, using PBE0, a hybrid functional with a quarter of exact exchange, with spin. DFT starts from a learned potential's guess (PET-MAD or PET-OMat) where that lies near the starting structure, and from the starting structure too where the guess goes far. A few collinear magnetic orders are tried wherever a moment survives, and the relaxation keeps the starting symmetry unless such an order lowers it. All this is at 0 K, for perfectly ordered crystals, without zero-point energy, spin–orbit coupling, a Hubbard U or long-range dispersion forces. Here r²SCAN relaxes each crystal first and searches its magnetic orders. PBE0 then relaxes it again on a coarser k-mesh, and its energy is corrected to the usual mesh by the change that r²SCAN shows between the two. In HSE06, where we tested it, that leaves an error of about 2 meV per atom in an insulator, and up to 20 in a metal. Where both functionals give a crystal no moments and a gap of over 0.15 eV, and r²SCAN shows that the coarser mesh displaces its structure, that is corrected in the same way.", "caveats": ["PBE0 is meant for wide gaps. In our tests, those that it put under 5 eV were 0.5 eV too wide on average, though ZnO's and AgCl's were a little too narrow.", "Spin–orbit coupling, which is left out, may narrow this gap. In our tests on 257 tellurides, pooled over methods from PBE and r²SCAN to hybrids and G₀W₀, it took 0.2 eV off the gap in the median, and up to 0.6."]}, "structure": {"cell": {"a": 6.566}, "sites": [["Cd", "4a", 0, 0, 0], ["Te", "4c", 0.25, 0.25, 0.25]], "relaxed_in": "PBE0", "starting_structure": "a measured one from the Crystallography Open Database", "before_relaxation": {"space_group": "F-43m", "cell": {"a": 6.48}, "sites": [["Cd", "4a", 0, 0, 0], ["Te", "4c", 0.25, 0.25, 0.25]]}}, "values": {"volume_Å3_per_atom": 35.39, "density_g_per_cm3": 5.63, "formation_energy_eV_per_atom": -0.607, "band_gap_eV": 2.09, "least_direct_gap_eV": 2.09, "magnetic_order": "none"}, "measured": ["Measured at an unlisted temperature: a = 6.480 Å (Wyckoff, Crystal Structures, volume 1, 1963; COD 9008840). The relaxed volume is 4.0% larger."], "notes_on_the_results": {"notes": ["Relaxed CdTe: space group F-43m, 2 atoms in the primitive cell, 35.39 Å³ per atom, 5.63 g/cm³", "Neighbours: Cd has 4 Te at 2.84 Å [CdTe₄ tetrahedron]. Te has 4 Cd at 2.84 Å.", "Formation energy: −0.607 eV per atom, from hcp Cd (space group P6_3/mmc) and trigonal Te (space group P3_121).", "Magnetism: no moments.", "r²SCAN had relaxed the crystal to 35.25 Å³ per atom.", "Band gap (PBE0): 2.09 eV, direct, at Γ. Spin–orbit coupling, which is left out, may narrow this gap. In our tests on 257 tellurides, pooled over methods from PBE and r²SCAN to hybrids and G₀W₀, it took 0.2 eV off the gap in the median, and up to 0.6. On this structure r²SCAN's gap is 1.15 eV, and direct. PBE0 is meant for wide gaps. In our tests, those that it put under 5 eV were 0.5 eV too wide on average, though ZnO's and AgCl's were a little too narrow."]}, "run_times": {"this_calculation": ["r²SCAN single point, 3 runs (2 atoms): from 1 s (4×4×4 k-mesh) to 12 s (5×5×5 k-mesh, spin-polarised) on 4 vCPUs (Intel Xeon), summing to 15 s.", "r²SCAN relaxation, 2 runs (2 atoms, 4 steps): 7 s (5×5×5 k-mesh) and 8 s (8×8×8 k-mesh) on 4 vCPUs (Intel Xeon).", "PBE0 relaxation (2 atoms, 4×4×4 k-mesh, 4 steps): 65 s on 16 vCPUs (Intel Xeon).", "r²SCAN single point with band energies, 2 runs (2 atoms, 5×5×5 k-mesh): 1 s (bands at 2 k-points) and 3 s (bands at 47 k-points) on 4 vCPUs (Intel Xeon).", "PBE0 single point (2 atoms, 6×6×6 k-mesh): 11 s on 16 vCPUs (Intel Xeon).", "Together these used 23 vCPU-minutes."]}}